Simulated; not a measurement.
{"formula": "LaY2ScTe4", "space_group": "P2/m", "property": "band gap", "method": {"name": "HSE06, without phonons or spin–orbit coupling", "program": "dft", "known_error": "In our tests HSE06 closed several narrow gaps, of up to 0.3 eV, and an optical one of 0.75 eV. A zero can also be false where the real crystal has a lower symmetry."}, "notes": ["The calculation keeps the crystal's symmetry, so it could miss a gap that needs orbitals or charges to order, or atoms to pair."], "structure": {"cell": {"a": 7.537, "b": 4.347, "c": 7.584, "beta": 109.3}, "sites": [["La", "1a", 0, 0, 0], ["Y", "1e", 0.5, 0.5, 0], ["Y", "1g", 0.5, 0, 0.5], ["Sc", "1f", 0, 0.5, 0.5], ["Te", "2m", 0.2461, 0, 0.7353], ["Te", "2n", 0.2562, 0.5, 0.2658]], "relaxed_in": "r²SCAN+rVV10", "starting_structure": "a calculated one from the Alexandria database"}, "values": {"band_gap_eV": 0.0, "band_gap_with_spin_orbit_eV": null}, "ground_state": {"method": "r²SCAN+rVV10", "program": "dft", "energy_above_hull_meV_per_atom": 68, "band_gap_eV": 0.0, "band_gap_with_spin_orbit_eV": 0.0, "magnetic_order": "none"}, "notes_on_the_results": {"notes": ["HSE06 with spin–orbit coupling wasn't run, since so plain a metal would have no gap with it either."]}, "run_times": {"this_property": ["HSE06 single point with band energies (8 atoms, 54 k-points, bands at 13 k-points): 29 s on 16 vCPUs (AMD EPYC)."]}}